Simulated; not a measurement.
{"formula": "NiRhTaO6", "space_group": "P4_2nm", "property": "effective masses", "method": {"name": "r²SCAN+U without spin–orbit coupling or phonons, as the bare bands' conductivity masses, averaged over each edge's carriers at 300 K", "program": "The DFT code and BoltzTraP2 26.3.1"}, "notes": ["A carrier's mass is the harmonic mean over directions.", "The distance to the next band is the least at one k-point, among the states within 0.1 eV of the edge.", "Spin–orbit coupling on its heavy atoms can change the masses markedly.", "The moments are held in their order, which a real crystal may have lost at 300 K. Another order, even of nearly the same energy, can halve or double a heavy mass.", "Values are capped at 50 mₑ. A heavier mass is only rough, and the interpolation's noise can make it far too light.", "These masses can depend strongly on the U, and with the same U two codes differed by a quarter in one of our tests. Real carriers in such a crystal may hop as small polarons, which are left out.", "The remaining notes are on the crystal's structure and ground state.", "The magnetic orders were compared without spin–orbit coupling, which is strong on Rh, and can change which is lowest.", "r²SCAN+U can choose the wrong magnetic order, or give one to a crystal that really has none."], "caution": "Some of these results are doubtful; see the notes after them.", "values": {"electron_mass_mₑ": 3.9, "electron_masses_by_direction_mₑ": {"in the ab plane": 2.6, "along c": "over 50"}, "electron_density_of_states_mass_mₑ": 12, "effective_density_of_conduction_states_at_300_K_per_cm3": 1e+21, "distance_to_the_next_conduction_band_of_its_spin_eV": 0.0, "hole_mass_mₑ": 3.9, "hole_masses_by_direction_mₑ": {"in the ab plane": 7.1, "along c": 2.1}, "hole_density_of_states_mass_mₑ": 9.1, "effective_density_of_valence_states_at_300_K_per_cm3": 6.9e+20, "distance_to_the_next_valence_band_of_its_spin_eV": 0.03}, "structure": {"cell": {"a": 4.615, "c": 9.118}, "sites": [["Ni", "2a", 0, 0, 0], ["Rh", "2a", 0, 0, 0.3345], ["Ta", "2a", 0, 0, 0.6662], ["O", "4c", 0.1942, 0.1942, 0.5011], ["O", "4c", 0.1971, 0.1971, 0.1715], ["O", "4c", 0.207, 0.207, 0.8279]], "relaxed_in": "r²SCAN+U (U = 2.4 eV on Ni)", "starting_structure": "a calculated one from the Alexandria database"}, "ground_state": {"method": "r²SCAN+U", "program": "dft", "energy_above_hull_meV_per_atom": 77, "magnetic_order": "antiferromagnetic"}, "notes_on_the_results": {"notes": ["Electrons: 2.63 mₑ in the ab plane and 380 along c, with a harmonic mean of 3.93. Their density-of-states mass, with all bands and valleys, is 12.0 mₑ. Two bands of one spin meet at the edge.", "HSE06 puts a band edge in another valley, so the masses may differ from these.", "The gap of these bands, 0.35 eV, is well under HSE06's, 1.16, but HSE06 can overstate the gaps of such compounds, so either may be the nearer.", "The real crystal may be a metal, without these band edges.", "The magnetic cell is twice as large as the crystal's primitive cell. That folds the bands, so the next band can be the same one, brought from another wavevector.", "The remaining notes are on the crystal's structure and ground state.", "The crystal has moments on Rh, which has no U, and in our tests on such compounds the gap in r²SCAN+U was typically a third of HSE06's."], "on_the_method": {"known_error": "We have no test on magnets or on bands as narrow as its electrons' and holes', whose masses depend strongly on the functional and the U, and whose real carriers often hop as small polarons."}}, "run_times": {"this_property": ["r²SCAN+U single point with band energies, 9 runs (36 atoms, 100 k-points, spin-polarised): from 28 s (bands at 6 k-points) to 3.7 min (bands at 249 k-points) on 16 vCPUs (AMD EPYC), summing to 18 min.", "BoltzTraP2, band interpolation and Boltzmann transport (36 atoms, 20 bands, 371 irreducible k-points): 12 s on 4 vCPUs (Intel Xeon).", "Together these used 4.9 vCPU-hours."]}}